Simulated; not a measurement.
{"formula": "RbFe3(SeO4)2(OH)6", "space_group": "R-3m", "property": "electric field gradients and quadrupole couplings", "method": {"name": "r²SCAN+U (U = 2.5 eV on Fe)", "program": "dft", "known_error": "In our tests on 74 crystals, none a known magnet or with a U, 83 quadrupole couplings lay typically 10% from the measured ones, but small ones can be far off, and in four salts with nearly degenerate d orbitals Fe's Mössbauer splittings were mostly 1.6 to 3 times too large."}, "notes": ["The gradients are for atoms at rest. Vzz is the tensor's principal value of largest size. A coupling is the size of eQVzz/h, for the isotope's tabulated quadrupole moment Q (Stone, IAEA, INDC(NDS)-0833, 2021). A site's number counts its element's sites in the structure's order.", "Our tests had no ²H. Where water or a CH₃, NH₃ or NH₄ group turns, a measured coupling is an average, and can be far smaller.", "The remaining notes are on the crystal's structure and ground state.", "In our tests on oxides, the gap in r²SCAN with a U missed measured ones by 0.5 eV on average, and was about as often too wide as too narrow.", "r²SCAN+U can choose the wrong magnetic order, or give one to a crystal that really has none."], "caution": "Some of these results are doubtful; see the notes after them.", "values": {"sites": {"Rb": {"Vzz_1e21_V_per_m2": -1.04, "asymmetry": 0.03, "Vzz_axis": "at 68° to its shortest bond (to O)", "isotope": "87Rb", "quadrupole_coupling_size_MHz": 3.34, "highest_NQR_line_MHz": 1.67}, "Fe": {"Vzz_1e21_V_per_m2": 6.11, "asymmetry": 0.31}, "H": {"Vzz_1e21_V_per_m2": 3.85, "asymmetry": 0.07, "isotope": "2H", "quadrupole_coupling_size_MHz": 0.266, "highest_NQR_line_MHz": 0.204}, "Se": {"Vzz_1e21_V_per_m2": -4.03, "asymmetry": 0.01}, "O1": {"Vzz_1e21_V_per_m2": 18.1, "asymmetry": 0.0, "isotope": "17O", "quadrupole_coupling_size_MHz": 11.2, "highest_NQR_line_MHz": 3.36}, "O2": {"Vzz_1e21_V_per_m2": 17.0, "asymmetry": 0.24, "isotope": "17O", "quadrupole_coupling_size_MHz": 10.5, "highest_NQR_line_MHz": 3.13}, "O3": {"Vzz_1e21_V_per_m2": 10.6, "asymmetry": 0.89, "isotope": "17O", "quadrupole_coupling_size_MHz": 6.59, "highest_NQR_line_MHz": 1.77}}}, "structure": {"cell": {"a": 7.447, "c": 17.937}, "sites": [["Rb", "3a", 0, 0, 0], ["Fe", "9d", 0.5, 0, 0.5], ["H", "18h", 0.1392, 0.8608, 0.55], ["Se", "6c", 0, 0, 0.3089], ["O", "6c", 0, 0, 0.3998], ["O", "18h", 0.1204, 0.8796, 0.7227], ["O", "18h", 0.1265, 0.8735, 0.1408]], "relaxed_in": "r²SCAN+U (U = 2.5 eV on Fe)", "starting_structure": "a measured one from the Crystallography Open Database"}, "ground_state": {"method": "r²SCAN+U", "program": "dft", "energy_above_hull_meV_per_atom": 0, "magnetic_order": "ferrimagnetic", "kind_of_order_is_decided_in_this_method": false}, "notes_on_the_results": {"notes": ["The gradients are those of the magnetic state, whose order, uneven filling of the orbitals or slight distortion can give a site a gradient or an asymmetry that the structure's symmetry forbids. Where it makes a site's atoms differ, the largest is given. Vzz runs from +5.70 to +6.11 at Fe and from −10.4 to +10.6 at O3. An NQR line leaves out the hyperfine field of that order, which would split it.", "Where the asymmetry is near 1, Vzz's sign and axis say little.", "The remaining notes are on the crystal's structure and ground state.", "The magnetic order is undecided, since the lowest states are too close to rank with confidence.", "The gap depends on the order: in r²SCAN+U and on the same k-points, another state, with opposed spins and no net moment, has a gap that is 0.34 eV wider.", "A non-collinear magnetic order, of which none was calculated, is likely to be lower.", "In its magnetic order, a distortion shifts atoms by up to 0.01 Å, which is averaged out in the structure that is given."]}, "run_times": {"this_property": ["r²SCAN+U single point with electric field gradients (26 atoms, 6×6×6 k-mesh, spin-polarised): 43 s on 16 vCPUs (AMD EPYC)."]}}